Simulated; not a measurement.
{"subject": "Segregation of Ga to the coincidence interface of Ru(0001) with O-terminated α-quartz SiO2(0001)", "series": ["Guests at the coincidence interface of Ru(0001) with O-terminated α-quartz SiO2(0001), in which the guest changes", "Ga at the interfaces of Ru (hcp), in which the other material or the faces that meet changes"], "method": "Plane-wave PAW r²SCAN, at a cutoff of 540 eV, with no spin–orbit coupling, zero-point energy or entropy. The periodic cell has 159 sites and one guest for every 0.82 nm² of the interface, 9.8 Å from its images. Its size is fixed, and its second interface, whose atoms are held, is 14.3 Å away across the Ru. The learned potential PET-MAD proposed forms at the interface from 41 starts, and from more in a second search. r²SCAN relaxed 10 of those forms, mostly the likeliest to be lowest. The perfect crystal, in a cell of 96 sites, was searched likewise. The starts had the guest both on sites and in holes, and an atom that it replaces goes to the perfect crystal. A guest beside a vacancy wasn't tried, and a large one may lie lower there. Nor was it tried on the sites of the SiO2 or inside that, where it may lie lower. Relaxations ran to 0.015 eV/Å, looser than the program's default, on 6 k-points with a Gaussian smearing of 0.25 eV. Each energy is a single point on 31 k-points, at a smearing of 0.15 eV, with a search for lower electronic states, extrapolated to no smearing. In those the program solves a few k-points and interpolates to the rest, which isn't its default, and the search's trials take a coarser mesh. The other cells' meshes are about as dense. The other methods are such single points on r²SCAN's lowest structures, scaled to their own volume of Ru: PBEsol (510 eV, lengths × 0.9954) and RPBE (510 eV, lengths × 1.0116). Neighbours are an element's atoms up to 1.25 times as far as its nearest. A segregation energy is a form's energy less that of the guest's lowest form in the perfect crystal, so a negative one means that the interface binds it. Whether the guest would dissolve or precipitate isn't tested.", "known_errors": "In our tests on 6 cases at interfaces, twice the area moved the lowest segregation energy by 0.04 eV on average (8% of the mean size, and at most 0.11 eV), and the change in the work of separation by 0.07 eV on average (8% of the mean size, and at most 0.18 eV). Harder searches on other potentials found a form over 0.05 eV lower, in the bulk or at the interface, in none of 20 random cases, and on the faces in 4 of 20. None of those tests had a compound wire or SiO2. ", "lab_check": "Too few measurements could be compared to pass or fail our segregation energies at interfaces. Against the only one, a loosely measured enthalpy at Al's interface with Al₂O₃, r²SCAN bound the guest too weakly, by 57% of the measured size.", "clean_interface": {"method": "r²SCAN", "surface_cells_of_wire_and_partner": [13, 4], "angle_between_their_shortest_lattice_vectors_deg": 13.9, "wire_strain_percent": 0, "partner_principal_strains_percent": [-0.9, -0.9], "wire_thickness_A": 14.3, "partner_thickness_A": 11.2, "wire_atoms_in_a_full_layer": 13, "wire_atoms_added_at_the_interface": 0, "wires_outer_layers": [{"atoms": 13, "spacing_from_the_partners_first_layer_A": 1.63}], "pairs_across_the_interface": {"Ru-O": {"shortest_A": 1.97, "within_2.54_A": {"pairs_per_nm2": 19.4, "mean_A": 2.16}}, "Ru-Si": {"shortest_A": 2.73, "within_3.08_A": {"pairs_per_nm2": 4.9, "mean_A": 2.97}}}, "work_of_parting_one_layer_within_the_wire_J_m2": 5.56, "bonds_that_the_partners_bare_face_formed_A": {"O-O": [1.61, 1.61, 1.61, 1.61]}, "found_by": "learned potentials' searches over translations and the number of the wire's atoms, with the lowest forms relaxed in r²SCAN. The orientation and termination were chosen, and the interface was kept sharp."}, "doubts": ["Some of these results are doubtful; see the notes after them."], "in_the_perfect_crystal": [{"form": "in place of Ru", "r²SCAN": {"site_without_the_guest": {"neighbours": "12 Ru at a mean 2.67 Å", "Voronoi_volume_A3": 13.5}, "guest_to_neighbours_A": {"Ru": [2.67, 2.67, 2.67, 2.67, 2.67, 2.67, 2.73, 2.73, 2.73, 2.73, 2.73, 2.73]}, "guest_Voronoi_volume_A3": 13.9, "largest_move_of_the_host_A": 0.03, "guest_Bader_charge_e": 0.44}}], "at_the_interface": [{"form": "interstitial, 1.2 Å from the plane, towards the SiO2", "such_places_per_nm2": 1.21, "r²SCAN": {"nearest_site_of_the_clean_cell_A": 1.79, "guest_to_neighbours_A": {"O": [1.83, 1.87, 2.04], "Ru": [2.5, 2.6, 2.74]}, "guest_Voronoi_volume_A3": 11.3, "largest_move_of_the_host_A": 1.14, "guest_Bader_charge_e": 1.41, "segregation_energy_eV": -1.14}}, {"form": "in place of Ru, 0.9 Å from the plane (the roomiest site)", "such_places_per_nm2": 1.21, "r²SCAN": {"site_without_the_guest": {"neighbours": "9 Ru at a mean 2.65 Å and 3 O at a mean 2.99 Å", "Voronoi_volume_A3": 15.0}, "guest_to_neighbours_A": {"Ru": [2.59, 2.65, 2.66, 2.67, 2.69, 2.69, 2.7, 2.74, 2.75], "O": [2.92, 3.13, 3.27, 3.33, 3.45]}, "guest_Voronoi_volume_A3": 15.6, "largest_move_of_the_host_A": 0.13, "guest_Bader_charge_e": 0.47, "segregation_energy_eV": -1.02}}, {"form": "in place of Ru, 0.8 Å from the plane", "such_places_per_nm2": 1.21, "r²SCAN": {"site_without_the_guest": {"neighbours": "2 O at a mean 2.10 Å, 9 Ru at a mean 2.71 Å and 1 Si at a mean 2.73 Å", "Voronoi_volume_A3": 12.5}, "guest_to_neighbours_A": {"O": [1.94], "Ru": [2.53, 2.61, 2.65, 2.65, 2.66, 2.8, 2.82, 2.86, 3.09]}, "guest_Voronoi_volume_A3": 13.5, "largest_move_of_the_host_A": 0.81, "guest_Bader_charge_e": 0.75, "segregation_energy_eV": -0.94}}, {"form": "in place of Ru, 0.8 Å from the plane", "such_places_per_nm2": 1.21, "r²SCAN": {"site_without_the_guest": {"neighbours": "1 O at a mean 2.35 Å and 9 Ru at a mean 2.66 Å", "Voronoi_volume_A3": 14.6}, "guest_to_neighbours_A": {"Ru": [2.6, 2.66, 2.66, 2.66, 2.68, 2.7, 2.7, 2.71, 2.76], "O": [2.95, 3.14, 3.32, 3.35, 3.37]}, "guest_Voronoi_volume_A3": 15.7, "largest_move_of_the_host_A": 0.52, "guest_Bader_charge_e": 0.47, "segregation_energy_eV": -0.89}}, {"form": "in place of Ru, 0.8 Å from the plane", "such_places_per_nm2": 1.21, "r²SCAN": {"site_without_the_guest": {"neighbours": "2 O at a mean 2.36 Å and 9 Ru at a mean 2.67 Å", "Voronoi_volume_A3": 13.7}, "guest_off_that_site_A": 0.59, "guest_to_neighbours_A": {"O": [2.01, 2.06], "Ru": [2.69, 2.7, 2.76, 2.78, 2.8, 2.88, 3.06, 3.11, 3.11]}, "guest_Voronoi_volume_A3": 14.5, "largest_move_of_the_host_A": 0.16, "guest_Bader_charge_e": 0.95, "segregation_energy_eV": -0.84}}, {"form": "in place of Ru, 0.8 Å from the plane (the tightest site)", "such_places_per_nm2": 1.21, "r²SCAN": {"site_without_the_guest": {"neighbours": "1 O at a mean 1.97 Å and 9 Ru at a mean 2.64 Å", "Voronoi_volume_A3": 12.4}, "guest_off_that_site_A": 0.39, "guest_to_neighbours_A": {"O": [1.85]}, "guest_Voronoi_volume_A3": 13.3, "largest_move_of_the_host_A": 0.26, "guest_Bader_charge_e": 0.86, "segregation_energy_eV": -0.82}}], "lowest_form": {"segregation_energy_eV": {"r²SCAN": -1.14}, "agreement": "In r²SCAN the interface binds the guest."}, "cohesion": {"method": "The cell is parted between its two materials by 13 Å of vacuum, with a dipole correction, and relaxed. The change in the work of separation is the guest's energy on the faces less that in its lowest form at the interface (Rice and Wang's measure), so a positive one strengthens it and a negative one embrittles it. This is ideal brittle parting, with no plasticity, and it matters only as far as the guest gathers there. r²SCAN relaxed 2 of the potential's forms on the faces. The two materials stay joined at the cell's second interface.", "lab_check": "This sort missed its lab check, of the sign of a guest's effect on adhesion. With the guest in the lowest form that counted on either face, r²SCAN (in some cases r²SCAN+rVV10) had the right sign in 12 of 13 cases where it lowers a measured adhesion, and in 6 of 11 where it raises one (3 of 11 before we found values on oxides' faces unsound, and stopped counting them). With the guest kept on the wire's face those were 9 of 13 and 9 of 11. Most of the measurements are loose, and a bare face can be far more reactive than a real one.", "doubts": ["The bare oxygen-rich face is far more reactive than a real one, and the lowest way of pairing its oxygens wasn't searched for.", "Some of these results are doubtful; see the notes after them."], "with_the_guest_on_the_face_of_the_wire": {"form": "in place of Ru, 0.2 Å beyond the outermost plane of the face of Ru", "r²SCAN": {"site_without_the_guest": {"neighbours": "9 Ru at a mean 2.66 Å"}, "guest_to_neighbours_A": {"Ru": [2.73, 2.73, 2.73, 2.73, 2.73, 2.73, 2.77, 2.77, 2.77]}, "largest_move_of_the_host_A": 0.05, "guest_Bader_charge_e": 0.25, "change_in_work_function_eV": -0.03, "segregation_energy_eV": -1.46}, "change_in_work_of_separation_eV_per_guest": {"r²SCAN": -0.31}, "at_this_coverage": {"r²SCAN": {"J_m2": -0.06, "percent_of_the_clean_work": -1.4}}, "agreement": "In r²SCAN it lowers the work of this parting, which may not be the easiest."}, "with_the_guest_on_the_face_of_the_other_material": "No value is given. That parting may be the easier one.", "notes_on_the_results": {"doubts": ["So its faces are metastable, and the value of a guest that disturbs them is unsure by up to about 3.3 eV."]}}, "structure": {"about": "The lowest form at the interface, relaxed in r²SCAN, in Å, from the guest outwards. The interface is normal to z.", "cell": [[9.465, 2.342, 0.0], [-6.761, 7.026, 0.0], [0.334, -0.033, 25.426]], "atoms": "Ga 0.00 0.00 0.00; O 1.49 0.51 0.94; O -0.91 1.63 -0.09; O -0.63 -1.36 1.37; Ru 1.34 -0.61 -2.02; Ru -1.51 -0.62 -2.03; O -2.62 -0.78 -0.15; Ru -0.11 1.80 -2.06; Si 2.58 -0.66 1.03; Si -2.06 -2.04 0.73; O 2.76 -1.33 -0.46; Si 0.44 -1.70 2.64; Si -0.89 2.97 0.86; O 1.93 -1.80 2.01; Ru -0.15 -2.95 -2.00; O 0.62 3.32 1.29; O -1.61 2.41 2.20; O -1.75 -3.27 -0.27; Ru 2.62 1.78 -1.99; O 0.30 -0.55 3.73; Ru -2.74 1.78 -2.05; Ru -0.08 0.20 -4.06; O 1.46 1.76 3.38; O 3.98 -0.10 1.55; O -2.92 -2.51 2.00; Si 1.58 3.14 2.58; Ru 2.63 -2.89 -2.06; O 0.01 -3.11 3.23; Ru 3.93 -0.60 -2.07; Si -3.10 1.96 2.62; Ru -4.08 -0.58 -1.91; O -3.12 0.50 3.29; Ru -2.76 -2.96 -2.09; Si 0.79 0.80 4.48; O -4.02 1.87 1.30; Ru 1.23 4.12 -2.06; Ru 1.25 -2.15 -4.07; Ru -1.42 -2.14 -4.08; Ru 2.62 0.23 -4.08; Ru -2.80 0.20 -4.07; Ru 1.29 2.54 -4.05; Ru -1.44 2.56 -4.09; O -0.54 1.42 5.15; O -5.45 0.28 -0.42; Si -5.49 1.49 0.75; O 1.17 4.27 3.66; Si 5.09 -0.37 2.69; Si -0.85 -3.85 4.39; O 5.17 -2.90 0.01; O 1.92 0.51 5.60; Si -3.94 -0.26 4.45; O -3.54 3.08 3.70; Ru 3.98 -2.14 -4.09; O -1.98 -2.87 5.00; O 2.93 -1.80 5.06; Ru -5.52 1.82 -1.97; O 4.88 -1.86 3.26; O 4.92 0.71 3.88; Ru -4.15 2.52 -4.03; Ru 1.26 -0.57 -6.19; O -2.90 -0.52 5.65; Ru 5.30 -2.92 -2.01; Ru -1.44 -0.57 -6.20; Ru -0.08 1.77 -6.20; Si 4.06 -2.72 4.37; O -6.00 2.73 -0.14; Ru 5.33 0.23 -4.06; O -6.38 1.01 2.02; Si -2.05 -1.78 6.20; Si -0.91 2.57 6.22; Ru -5.49 0.19 -4.05; O -1.64 3.79 5.45; Ru -0.09 -2.92 -6.20; O -0.57 -1.42 6.68; Si 2.71 -0.74 6.26; Ru 2.62 1.78 -6.21; Ru -2.79 1.77 -6.20; O 0.12 -4.29 5.58; O -5.17 0.64 4.98; Ru 2.62 -2.92 -6.20; Ru 3.98 -0.57 -6.21; Ru -2.80 -2.92 -6.20; Ru -4.15 -0.57 -6.20; O 0.49 3.05 6.84; Ru 1.26 4.11 -6.21; O 1.86 -1.36 7.46; O -1.89 2.07 7.40; O 4.17 -0.37 6.86; Ru 6.66 -2.15 -4.08; Si 0.37 -1.63 8.00; Ru -0.09 0.20 -8.32; O -2.81 -2.32 7.50; Ru -6.84 2.55 -4.07; O -4.39 2.39 6.79; Ru -5.49 1.76 -6.20; Si -5.65 1.61 6.17; Ru 5.32 -2.92 -6.21; Ru 1.27 -2.13 -8.33; Si 1.61 3.03 8.00; Ru -1.44 -2.14 -8.33; Ru 2.62 0.21 -8.34; Ru -2.79 0.20 -8.34; Ru 1.27 2.55 -8.33; Ru -1.44 2.54 -8.34; Si -3.35 2.42 8.02; O 0.04 -0.46 9.10; O 1.57 1.73 9.00; O 0.27 -3.03 8.78; Ru 3.97 -2.13 -8.34; Si 5.19 -0.24 8.10; Ru -4.15 2.55 -8.32; O -6.40 0.74 7.29; Ru 5.32 0.21 -8.34; O -3.70 1.25 9.13; O 3.37 -3.22 8.83; Ru -5.49 0.20 -8.34; O 1.33 4.31 8.94; O 4.61 0.91 9.12; Ru 1.27 -0.58 -10.47; Ru -1.44 -0.58 -10.47; Ru -0.08 1.77 -10.46; O 5.47 -1.47 9.16; Ru -1.08 -0.62 10.78; Ru -0.08 -2.92 -10.47; Ru 6.68 -2.13 -8.33; Ru 1.51 -0.60 10.78; Ru 0.30 1.75 10.78; Ru 2.63 1.77 -10.48; Ru -2.78 1.77 -10.46; Ru -6.84 2.55 -8.34; Ru 0.27 -2.98 10.76; Ru 2.61 -2.91 -10.47; Ru 2.88 1.74 10.69; Ru 3.96 -0.57 -10.48; Ru -2.78 -2.91 -10.48; Ru -2.50 1.68 10.84; Ru -4.14 -0.57 -10.47; Ru 1.28 4.11 -10.47; Ru -3.78 -0.61 10.75; Ru -2.49 -2.99 10.81; Ru 3.00 -2.98 10.76; Ru 4.33 -0.64 10.78; Ru 1.59 4.11 10.83; Ru -5.50 1.76 -10.47; Ru -5.09 1.73 10.79; Ru 5.32 -2.92 -10.46; Ru 5.66 -2.92 10.82; Ru -0.10 0.21 -12.59; Ru 1.27 -2.14 -12.62; Ru -2.79 0.20 -12.57; Ru -1.43 -2.14 -12.62; Ru 2.62 0.22 -12.63; Ru 1.28 2.54 -12.61; Ru -1.43 2.54 -12.60; Ru 3.96 -2.14 -12.60; Ru -4.14 2.56 -12.58; Ru 5.32 0.22 -12.61; Ru -5.49 0.19 -12.62; Ru 6.68 -2.15 -12.57; Ru -6.83 2.54 -12.59"}, "notes_on_the_results": {"doubts": ["In PBEsol and RPBE, at the interface, there's no value. Another form or spin state lies over 0.05 eV below r²SCAN's lowest there, in those methods."]}, "run_times": ["relaxations with the learned potential PET-MAD, which propose the guest's sites, 3 runs (96 to 159 atoms): 121 to 729 s each on 16 vCPUs (AMD EPYC, Intel Xeon).", "r²SCAN relaxation, 4 runs (96 to 159 atoms): 108 to 465 s each on 8 vCPUs (AMD EPYC, Intel Xeon).", "r²SCAN single point, with a search for lower electronic states, in the DFT code, 2 runs (96 atoms): 428 to 504 s each on 16 vCPUs (AMD EPYC).", "PBEsol stresses of the perfect crystal, for its lattice, in the DFT code (2 atoms): 13 s on 16 vCPUs (AMD EPYC).", "PBEsol single point, with a search for lower electronic states, in the DFT code, 2 runs (96 atoms): 361 to 784 s each on 8 vCPUs (AMD EPYC, AMD EPYC 9755).", "RPBE stresses of the perfect crystal, for its lattice, in the DFT code (2 atoms): 13 s on 16 vCPUs (AMD EPYC).", "RPBE single point, with a search for lower electronic states, in the DFT code, 2 runs (96 atoms): 391 to 674 s each on 8 vCPUs (AMD EPYC, AMD EPYC 9755).", "r²SCAN relaxation, 9 runs (158 to 160 atoms): 323 to 883 s each on 16 vCPUs (AMD EPYC, Intel Xeon).", "r²SCAN relaxation, 12 runs (159 to 160 atoms): 19 to 29 s each on one H100.", "r²SCAN single point, with a search for lower electronic states, in the DFT code, 2 runs (159 atoms): 54 to 86 s each on one H200.", "r²SCAN single point, with a search for lower electronic states, in the DFT code, 8 runs (159 to 160 atoms): 56 to 90 s each on one H100.", "PBEsol single point, with a search for lower electronic states, in the DFT code, 3 runs (159 to 160 atoms): 39 to 47 s each on one H100.", "PBEsol single point, with a search for lower electronic states, in the DFT code, 2 runs (159 atoms): 25 to 33 s each on one H200.", "RPBE single point, with a search for lower electronic states, in the DFT code, 4 runs (159 to 160 atoms): 30 to 44 s each on one H100.", "r²SCAN relaxation (159 atoms): 20 s on one H200.", "RPBE single point, with a search for lower electronic states, in the DFT code (159 atoms): 42 s on one H200."]}